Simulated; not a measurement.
{"formula": "Th2ZrB6C3", "space_group": "P6/mmm", "property": "Bader charges", "method": {"name": "r²SCAN, with Bader's analysis of the density", "program": "our DFT code", "known_error": "In our tests on over 100 crystals, our DFT code's and VASP's mean charges of an element differed by 0.01 e in the median, and by about 0.3 e at most, in perchlorates, where our DFT code's match a calculation with all the electrons."}, "notes": ["A Bader charge is not an oxidation state: in a salt it's usually smaller, and in an alloy it also counts how the atoms share the space.", "Our own script averages the atoms' charges, and gives any maximum of the density on a bond between two like atoms of a non-metal or metalloid to those atoms.", "Electrons between the atoms, as in an electride, count as an atom's unless the density has a maximum there.", "The values leave out spin–orbit coupling."], "values": {"mean_charges_e": {"Th": 2.11, "Zr": 1.66, "B": 0.23, "C": -2.41}, "mean_basin_volumes_Å3": {"Th": 18.7, "Zr": 13.1, "B": 7.8, "C": 13.2}}, "structure": {"cell": {"a": 6.63, "c": 3.597}, "sites": [["Th", "2c", "1/3", "2/3", 0], ["Zr", "1a", 0, 0, 0], ["B", "6k", 0.2724, 0, 0.5], ["C", "3g", 0.5, 0, 0.5]], "relaxed_in": "r²SCAN", "starting_structure": "a calculated one, made by putting other elements into a structure from the Materials Project or the Crystallography Open Database and relaxing it with the learned potential PET-OMat"}, "ground_state": {"method": "r²SCAN", "program": "our DFT code", "energy_above_hull_meV_per_atom": 0, "magnetic_order": "none"}, "run_times": {"this_property": ["Our DFT code, r²SCAN single point with Bader charges (12 atoms, 896 k-points): 17 s on 4 vCPUs (AMD EPYC)."]}}